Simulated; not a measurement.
{"formula": "Cu2WS4", "space_group": "I-42m", "property": "effective masses", "method": {"name": "r²SCAN+rVV10 without spin–orbit coupling or phonons, as the bare bands' conductivity masses, averaged over each edge's carriers at 300 K", "program": "The DFT code and BoltzTraP2 26.3.1", "known_error": "In our tests against HSE06 with spin–orbit coupling, r²SCAN's mean masses were 8% off for the electrons of 12 semiconductors and 13% off for the holes of nine, which were mostly too light."}, "notes": ["A carrier's mass is the harmonic mean over directions.", "The distance to the next band is the least at one k-point, among the states within 0.1 eV of the edge.", "Spin–orbit coupling on its heavy atoms can change the masses markedly.", "Coordinates of k are in the reciprocal axes of the conventional cell.", "The remaining notes are on the crystal's structure and ground state.", "r²SCAN+rVV10 puts Cu's and Ag's filled d levels too high, so such a compound's gap is typically 0.6 to 1.1 eV too narrow, and can close."], "values": {"electron_mass_mₑ": 1.4, "electron_masses_by_direction_mₑ": {"in the ab plane": 0.98, "along c": 8.2}, "electron_density_of_states_mass_mₑ": 1.9, "effective_density_of_conduction_states_at_300_K_per_cm3": 6.5e+19, "conduction_bottom_at": "zone-boundary point k = (0, 0, 1)", "distance_to_the_next_conduction_band_eV": 0.07, "hole_mass_mₑ": 1.3, "hole_masses_by_direction_mₑ": {"in the ab plane": 1.1, "along c": 1.7}, "hole_density_of_states_mass_mₑ": 2.1, "effective_density_of_valence_states_at_300_K_per_cm3": 7.4e+19, "valence_top_at": "zone-boundary point k = (0.5, 0.5, 0)", "distance_to_the_next_valence_band_eV": 0.01}, "structure": {"cell": {"a": 5.393, "c": 10.12}, "sites": [["Cu", "4c", 0, 0.5, 0], ["W", "2a", 0, 0, 0], ["S", "8i", 0.239, 0.239, 0.1274]], "relaxed_in": "r²SCAN+rVV10", "starting_structure": "a measured one from the Crystallography Open Database"}, "ground_state": {"method": "r²SCAN+rVV10", "program": "dft", "energy_above_hull_meV_per_atom": 39, "magnetic_order": "none"}, "run_times": {"this_property": ["r²SCAN+rVV10 single point with band energies (7 atoms, 75 k-points, bands at 46 k-points): 16 s on 4 vCPUs (AMD EPYC).", "r²SCAN+rVV10 single point with band energies, 4 runs (7 atoms, 75 k-points): from 14 s (bands at 222 k-points) to 23 s (bands at 320 k-points) on 16 vCPUs, summing to 69 s.", "BoltzTraP2, band interpolation and Boltzmann transport (7 atoms, 5 bands, 475 irreducible k-points): 6 s on 4 vCPUs (AMD EPYC).", "Together these used 20 vCPU-minutes."]}}